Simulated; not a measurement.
{"formula": "CaPd5Sb3", "space_group": "Cmcm", "property": "plasma frequency and Fermi velocity", "method": {"name": "r²SCAN", "program": "The DFT code and BoltzTraP2 26.3.1", "known_error": "In our tests on 28 metals, its plasma frequencies missed the measured ones by 13% in the median and were mostly too high, most of all in the magnets Fe and FeSn, at 1.7 and 2.6 times the measured."}, "notes": ["BoltzTraP2 interpolated the bands from 1840 irreducible k-points. The sums over the Fermi surface are at 300 K, without spin–orbit coupling. The plasma frequency is Drude's, unscreened. All electrons are taken to have one mean free path λ, which isn't calculated. Correlations that make electrons heavier are left out."], "values": {"plasma_frequency_eV": 2.71, "rms_fermi_velocity_1e5_m_per_s": 3.88, "resistivity_times_mean_free_path_1e-16_ohm_m2": 28.4, "lowest_plasma_frequency_eV": 2.14, "highest_plasma_frequency_eV": 3.35, "resistivity_times_mean_free_path_along_best_axis_1e-16_ohm_m2": 19.8, "resistivity_times_mean_free_path_along_worst_axis_1e-16_ohm_m2": 39.8}, "structure": {"cell": {"a": 4.091, "b": 14.085, "c": 13.117}, "sites": [["Ca", "4c", 0, 0.1078, 0.25], ["Pd", "4a", 0, 0, 0], ["Pd", "8f", 0, 0.1953, 0.5609], ["Pd", "8f", 0, 0.4489, 0.1447], ["Sb", "4c", 0, 0.8694, 0.25], ["Sb", "8f", 0, 0.3795, 0.5492]], "relaxed_in": "r²SCAN", "starting_structure": "a calculated one from the Alexandria database"}, "ground_state": {"method": "r²SCAN", "program": "dft", "energy_above_hull_meV_per_atom": 58, "magnetic_order": "none"}, "notes_on_the_results": {"notes": ["The plasma frequency is 3.35 eV along a, 2.48 along b and 2.14 along c, with a root mean square of 2.71. On their own k-mesh, these sums have 0.39 states per eV and atom at the Fermi level.", "The resistivity times λ is 19.8 × 10⁻¹⁶ Ω m² along a, 33.3 along b and 39.8 along c, with a harmonic mean of 28.4."]}, "run_times": {"this_property": ["r²SCAN single point with band energies, 12 runs (18 atoms, 180 k-points): from 26 s (bands at 50 k-points) to 2.2 min (bands at 320 k-points) on 16 vCPUs (Intel Xeon), summing to 17 min.", "BoltzTraP2, band interpolation and Boltzmann transport, 5 runs (18 atoms, 9 bands): from 3 s (50 irreducible k-points) to 27 s (1,840 irreducible k-points) on 4 vCPUs (AMD EPYC), summing to 42 s.", "Together these used 4.6 vCPU-hours."]}}